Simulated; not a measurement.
{"formula": "ZrTi3N", "space_group": "Pm-3m", "property": "Bader charges", "method": {"name": "r²SCAN, with Bader's analysis of the density", "program": "our DFT code", "known_error": "In our tests on over 100 crystals, our DFT code's and VASP's mean charges of an element differed by 0.01 e in the median, and by about 0.3 e at most, in perchlorates, where our DFT code's match a calculation with all the electrons."}, "notes": ["A Bader charge is not an oxidation state: in a salt it's usually smaller, and in an alloy it also counts how the atoms share the space.", "Our own script averages the atoms' charges, and gives any maximum of the density on a bond between two like atoms of a non-metal or metalloid to those atoms.", "Electrons between the atoms, as in an electride, count as an atom's unless the density has a maximum there."], "values": {"mean_charges_e": {"Zr": -0.08, "Ti": 0.71, "N": -2.03}, "mean_basin_volumes_Å3": {"Zr": 21.9, "Ti": 14.0, "N": 12.3}}, "structure": {"cell": {"a": 4.239}, "sites": [["Zr", "1a", 0, 0, 0], ["Ti", "3c", 0, 0.5, 0.5], ["N", "1b", 0.5, 0.5, 0.5]], "relaxed_in": "r²SCAN", "starting_structure": "a calculated one from the Open Quantum Materials Database"}, "ground_state": {"method": "r²SCAN", "program": "our DFT code", "energy_above_hull_meV_per_atom": 137, "magnetic_order": "none"}, "run_times": {"this_property": ["Our DFT code, r²SCAN single point with Bader charges (5 atoms, 1,372 k-points): 10 s on 4 vCPUs (AMD EPYC)."]}}